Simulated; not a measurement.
{"formula": "CaAg8Al4", "space_group": "I4/mmm", "property": "plasma frequency and Fermi velocity", "method": {"name": "r²SCAN", "program": "The DFT code and BoltzTraP2 26.3.1", "known_error": "In our tests on 28 metals, its plasma frequencies missed the measured ones by 13% in the median and were mostly too high, most of all in the magnets Fe and FeSn, at 1.7 and 2.6 times the measured."}, "notes": ["BoltzTraP2 interpolated the bands from 574 irreducible k-points. The sums over the Fermi surface are at 300 K, without spin–orbit coupling. The plasma frequency is Drude's, unscreened. All electrons are taken to have one mean free path λ, which isn't calculated. Correlations that make electrons heavier are left out."], "structure": {"cell": {"a": 9.285, "c": 5.35}, "sites": [["Ca", "2a", 0, 0, 0], ["Ag", "8i", 0.3441, 0, 0], ["Ag", "8j", 0.2811, 0.5, 0], ["Al", "8f", 0.25, 0.25, 0.25]], "relaxed_in": "r²SCAN", "starting_structure": "a calculated one from the Open Quantum Materials Database"}, "values": {"plasma_frequency_eV": 4.69, "rms_fermi_velocity_1e5_m_per_s": 7.55, "resistivity_times_mean_free_path_1e-16_ohm_m2": 18.4, "lowest_plasma_frequency_eV": 4.43, "highest_plasma_frequency_eV": 5.17, "resistivity_times_mean_free_path_along_best_axis_1e-16_ohm_m2": 14.9, "resistivity_times_mean_free_path_along_worst_axis_1e-16_ohm_m2": 20.8}, "ground_state": {"method": "r²SCAN", "program": "dft", "energy_above_hull_meV_per_atom": 0, "magnetic_order": "none"}, "notes_on_the_results": {"notes": ["The plasma frequency is 4.43 eV in the ab plane and 5.17 along c, with a root mean square of 4.69. On their own k-mesh, these sums have 0.26 states per eV and atom at the Fermi level.", "The resistivity times λ is 20.8 × 10⁻¹⁶ Ω m² in the ab plane and 14.9 along c, with a harmonic mean of 18.4."]}, "run_times": {"this_property": ["r²SCAN single point with band energies (13 atoms, 180 k-points, bands at 42 k-points): 21 s on 4 vCPUs (AMD EPYC).", "r²SCAN single point with band energies, 6 runs (13 atoms, 180 k-points): from 13 s (bands at 94 k-points) to 33 s (bands at 320 k-points) on 16 vCPUs (AMD EPYC), summing to 2.4 min.", "BoltzTraP2, band interpolation and Boltzmann transport, 4 runs (13 atoms, 8 bands): from 9 s (42 irreducible k-points) to 14 s (574 irreducible k-points) on 4 vCPUs (AMD EPYC), summing to 42 s.", "Together these used 43 vCPU-minutes."]}}